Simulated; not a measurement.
{"film": "amorphous In–Zn oxide (In:Zn = 1:1)", "defect": "one added H", "method": "Plane-wave PAW DFT in VASP 6.6.1, with the potentials In_d, Ga_d_GW, Zn, O and H, at 450 eV, in a periodic amorphous cell of about 72 metal atoms, made self-consistent at the one k-point (¼, ¼, ¼). Each run begins with a rough one in PBEsol, which in a charged cell gives a BRMIX warning, as it starts from neutral atoms. Every run is a single point at a structure that r²SCAN relaxed in our DFT code, in a cell that a learned potential had quenched. A defect's structure is a minimum from a search about one site. It needn't be the lowest there, nor its charge the stable one. The cell has one defect for about 100 O, and a uniform background cancels any charge. Its O are matched to the perfect film's by the least movement, which also names any vacant site, and a distance from the defect is from the nearest of that site and its H. r²SCAN and LAK are meta-GGAs, and HSE06 is a screened hybrid. A quadrupole coupling, as NMR sees it, is C_Q = eQV_zz/h, where V_zz is the largest principal value in size of the electric field gradient at the nucleus, with the atoms at rest and no spin. η is that tensor's asymmetry, from 0 to 1, and near 1 the sign of C_Q means little. Q is 2.85783 for ²H, −25.58 for ¹⁷O, 772 for ¹¹⁵In, 107 for ⁷¹Ga and 122 for ⁶⁷Zn, in mb (Pyykkö, Mol. Phys. 116, 1328, 2018), the last good to 8%. The cores are frozen, so their polarisation is left out. The atoms described are any H, any hydroxyl's O, the nearest metal to any H on metal and, where electrons are trapped, the nearby metal or pair of metals whose spheres gain most s electrons in r²SCAN. Beside an H, those must also match the metals that hold the electrons in our DFT code. If that leaves no O or no metal, the most changed one is added, which is that within 4 Å whose 1s level the defect moves most, up or down. In, Ga and Zn count as bonded to O within 2.65, 2.35 and 2.5 Å, and to H within 2.45, 2.2 and 2.25, and H to O within 1.3.", "film's_making": "The film is modelled by 7 cubic, periodic and stoichiometric cells of 162 atoms, with no surface and no hydrogen of their own. A learned potential cooled each from a melt, at 10 K/ps from 1,900 to 700 K, at no pressure. 5 more of this film's cells were dropped for beginning to crystallise. r²SCAN relaxed the cells to zero pressure, though a cube keeps a shear stress of about 1 GPa, and aged them: it put a vacancy (neutral, and +2) or a proton at each O, or a hydride beside each metal atom, relaxed, undid that and relaxed again, and kept any form that was over 0.04 eV lower with no O–O or metal–metal bond. A wider search can still find lower ones. A sputtered or ALD film isn't made so, and its structure may differ.", "known_errors": "Against PySCF's r²SCAN with all electrons in 11 small molecules, the gradients at In, Ga and Zn were on average 10 to 12% too small with the usual potentials, and 2 to 4% with semicore ones, which free the next s and p shells. With either they were about 4% too small at O, and 3% too large at H. In four cells of amorphous InGaZnO₄, semicore potentials raised In's by 10%, Ga's by 9% and Zn's by 4%. No value here is corrected for that. In five defects' cells with the usual potentials, a cutoff of 600 eV or four k-points moved an element's in r²SCAN by under 1% on average. No larger cell was tried, and no second code has repeated a film.", "lab_check": "Against seven measured couplings of Zn, Ga and O in crystalline oxides and hydroxides, r²SCAN's median miss was 20%, which misses our bar of 15%, LAK's 20% and HSE06's 18%. r²SCAN's were 20 to 26% too small at three Ga, 43% at the one Zn, and up to 17% too large at three O. With semicore potentials, which we tried afterwards, its median miss was 18%. We found none at In or H, or in a film.", "series": "Quadrupole couplings: added H atoms in amorphous In–Zn oxide (In:Zn = 1:1)", "cell": {"name": "cell 6, site 116", "atoms_with_no_defect": "In36 Zn36 O90", "side_Å": 12.78, "film's_density_g/cm³": 6.32}, "charge": "+1", "hydrogen_is": "a hydroxyl", "atoms_within_4_Å_of_the_defect_or_described_below,_by_their_numbers_in_this_cell,_xyz_in_Å": "H 162: 0.00 0.00 0.00; O 116: -0.46 -0.74 -0.47; O 87: 0.68 1.42 0.60; Zn 48: 2.08 0.57 -0.67; Zn 44: -0.08 0.36 2.28; Zn 64: -0.61 0.08 -2.48; In 14: -2.58 -0.14 -0.10; O 151: -2.02 0.23 1.85; In 20: 0.19 -2.73 0.34; O 110: 0.27 -1.73 2.19; O 152: 1.49 0.07 -2.52; O 125: 2.88 -0.68 0.66; O 118: -0.57 2.06 -2.19; In 10: -0.52 3.07 -0.25; O 77: -2.54 -0.63 -2.11; O 117: 1.72 -2.87 -1.10; Zn 55: 1.96 2.93 1.11; O 89: 1.62 0.36 3.44; O 142: -0.52 -1.79 -3.35; O 81: -1.40 -3.50 -0.80; In 30: 2.40 -1.49 2.69", "nuclei": [{"nucleus": "²H of atom 162", "is": "a hydroxyl's H", "neighbours_(and_how_many_O_each_metal_has)": "nearest O at 0.986 and 1.68 Å; its O has Zn at 2.18 Å (5 O), In at 2.24 Å (5 O), In at 2.25 Å (5 O)", "C_Q_MHz": {"r²SCAN": 0.223, "LAK": 0.221, "HSE06": 0.224}, "η": {"r²SCAN": 0.03, "LAK": 0.03, "HSE06": 0.03}}, {"nucleus": "¹⁷O of atom 116", "is": "a hydroxyl's O", "neighbours_(and_how_many_O_each_metal_has)": "Zn at 2.18 Å (5 O), In at 2.24 Å (5 O), In at 2.25 Å (5 O); H at 0.986 Å", "from_the_defect_Å": 0.99, "in_the_perfect_film": "Zn at 1.98 Å (4 O), In at 2.15 Å (5 O), In at 2.16 Å (5 O), Zn at 2.20 Å (5 O)", "moved_from_there_Å": 0.17, "in_the_perfect_film_in_r²SCAN": {"C_Q_MHz": 3.71, "η": 0.44}, "C_Q_MHz": {"r²SCAN": -4.45, "LAK": -4.79, "HSE06": -4.46}, "η": {"r²SCAN": 0.66, "LAK": 0.58, "HSE06": 0.69}}, {"nucleus": "⁶⁷Zn of atom 48", "is": "the most changed metal within 4 Å", "neighbours": "O at 1.99, 2.01, 2.03 and 2.08 Å; nearest metal Zn at 2.96 Å", "from_the_defect_Å": 2.26, "in_the_perfect_film": "O at 1.96, 1.96, 1.98 and 2.00 Å; nearest metal Zn at 2.82 Å", "moved_from_there_Å": 0.85, "in_the_perfect_film_in_r²SCAN": {"C_Q_MHz": 19.1, "η": 0.13}, "C_Q_MHz": {"r²SCAN": 21.7, "LAK": 22.3, "HSE06": 21.9}, "η": {"r²SCAN": 0.45, "LAK": 0.45, "HSE06": 0.46}}], "other_atoms_within_4_Å": {"columns": "the atom (and its neighbours), its distance from the defect in Å, C_Q in MHz in the perfect film in r²SCAN, the same here in r²SCAN, LAK and HSE06, and η here in r²SCAN", "rows": ["O 87 (InZn3) 1.68 -2.11 1.76 1.71 1.85 0.49", "Zn 44 (5 O, was 4 O) 2.31 25.1 -22.0 -22.5 -22.9 0.66", "Zn 64 (5 O) 2.56 24.5 23.4 24.2 23.7 0.52", "In 14 (5 O) 2.59 -301 -266 -266 -287 0.27", "O 151 (InZn2) 2.75 -2.08 -2.78 -2.59 -2.94 0.58", "In 20 (5 O) 2.76 132 -155 -153 -164 0.27", "O 110 (In3Zn) 2.80 -3.11 -3.43 -3.22 -3.63 0.39", "O 152 (In2Zn2) 2.93 3.42 2.72 2.53 2.88 0.80", "O 125 (In2Zn2) 3.03 1.71 -2.03 -1.93 -2.13 0.48", "O 118 (InZn3) 3.06 3.17 3.60 3.45 3.72 0.71", "In 10 (5 O) 3.12 333 284 280 301 0.43", "O 77 (InZn3) 3.36 1.36 -1.94 -1.87 -2.00 0.86", "O 117 (In2Zn2) 3.52 -1.49 -1.78 1.67 -1.94 0.95", "Zn 55 (4 O) 3.70 17.6 19.3 19.8 19.8 0.45", "O 89 (In2Zn2) 3.82 3.35 3.44 3.21 3.59 0.51", "O 142 (In2Zn2) 3.84 -2.08 -2.04 -1.93 -2.18 0.54", "O 81 (In2Zn2) 3.86 -1.53 -1.93 -1.79 -2.03 0.28", "In 30 (6 O) 3.90 -112 -115 -115 -123 0.68"]}, "run_times": ["r²SCAN ground state, with core levels and field gradients, in VASP, 2 runs (162 to 163 atoms): 517 to 691 s each on 16 vCPUs (Intel Xeon).", "LAK ground state, with core levels and field gradients, in VASP (163 atoms): 851 s on 16 vCPUs (AMD EPYC).", "HSE06 ground state, with core levels and field gradients, in VASP (163 atoms): 2,512 s on 16 vCPUs (AMD EPYC)."]}